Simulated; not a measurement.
{"step": "MoCl3* → MoCl2* + Cl*", "face": "Mo₅Si₃(110)", "about": "Part of a network of reactions for the thermal atomic layer deposition of Mo5Si3 on itself. The slab was cut from the crystal at rev-vdW-DF2's lattice (a = 9.661, c = 4.905 Å), and is 6.8 Å thick, with its lowest 39% of atoms held and Si outermost. In rev-vdW-DF2 it had the lowest surface energy of 18 endings of 3 low-index faces that aren't polar, each in its smallest cell, at chemical potentials midway between those of the film's equilibria with its two neighbouring solids. In rev-vdW-DF2's tests of this slab with Cl, CO and an adatom, a finer k-mesh than the energies' moved an energy of adsorption by up to 0.01 eV (0.7%), a wider cell (where the site was the same) by 0.010 eV (0.5%), and more held layers by 0.11 eV (5.8%), where the percentages are of those energies' mean size.", "method": "Plane-wave PAW DFT in our DFT code. rev-vdW-DF2 made the structures and vibrations, from starts that learned potentials proposed, and r²SCAN+rVV10, optB88-vdW and RPBE are single points on those structures. optB88-vdW is close kin to rev-vdW-DF2, so their agreement shows little, and RPBE has no dispersion, so it binds large fragments too weakly. A star marks what is adsorbed. Each fragment is alone in its cell on a clean face, where a film that grows is crowded and rough. Energies are electronic, with no zero-point energy unless they say so. The slab is Mo30Si24, with its lowest 21 atoms held, in a cell of 1.01 nm² by 22.5 Å, with a dipole correction. Its k-mesh is 2×2 shifted for structures and 3×3 for energies, which are extrapolated from a Gaussian smearing of 0.2 eV. Each energy had a search for lower electronic states. rev-vdW-DF2's also tested for a magnet, and the other methods have spin only where it found one. Wavenumbers are with the slab held still, so by the reduced mass the stretch of a bond to one of its atoms is too low, by up to about half where that atom is much the lighter. Reactants and products are each at their lowest found, and apart, from runs that aren't among those timed here. Atoms count as bonded within 1.22 times the sum of their covalent radii plus 0.1 Å, and hollows of different stacking aren't told apart.", "search": "The learned potential PET-MAD began 18 scans and 40 guesses with the bonds half made, and refined the lowest, which it also tried at 24 other places. Another learned potential climbed from 32 copies of the lowest tops. DFT tried 3 of the lowest paths, and a lower one may exist. Moves between sites and conformers are taken to be faster than the step. One calculator jumped between all these structures, which is the likely cause of any warning on its trajectory's energy.", "known_errors": ["Against 15 barriers of small molecules on Ru, Rh, Ir and NiAl, derived from measurements (three are those of functionals that match molecular beams, one of them RPBE), the mean absolute error was 0.41 eV (46% of the mean size) in rev-vdW-DF2, 0.50 (55%) in r²SCAN+rVV10, 0.35 (39%) in optB88-vdW and 0.16 (18%) in RPBE. On average rev-vdW-DF2 put the 7 from the gas 0.56 eV (77%) too low, the 5 splittings on the surface 0.29 eV (31%) too low and the 3 recombinations 0.28 eV (22%) too high. In rev-vdW-DF2, 29 differences between them of over 0.2 eV (0.87 on average) were 58% off, and 86% had the right sign. So rev-vdW-DF2 missed our pass mark (0.2 eV and 25%, with differences under 50% off and 85% right in sign). RPBE met it. Trends between faces are barely tested. No measured case had a halogen, a precursor or a large ligand, or was on Mo or a silicide.", "In all 26 whole reactions that were checked against tabulated enthalpies (of metal halides, carbonyls and RuO₄), all four methods put the way from the gaseous precursor to the film too far uphill, by a mean 1.6 to 1.9 eV a molecule (47% to 57% of the mean size). Their spread doesn't show this error, and how it's shared among the steps is unknown.", "A random 162 steps were searched again on PET-MAD alone, about three times as hard and from another seed. In rev-vdW-DF2 its top was over 0.1 eV lower (about 14% of a typical barrier) in 24, and that much higher in 11. Only 10 of the lower ones were converged saddles that lead to the products, and those were at most 0.5 eV lower.", "As a test of the program alone, VASP made r²SCAN+rVV10 single points on the same structures for 1099 steps of smaller fragments without spin. Its barriers differed from our DFT code's by a mean 0.004 eV (0.6% of their mean size), and by at most 0.03."], "outcome": "The top is a saddle that was converged on DFT's forces, with a negative curvature along its mode. DFT relaxations from its two sides gave the structures before and after it. Those could stop at 0.05 eV/Å, so either may be a shelf and no true minimum.", "top_above_the_reactants_eV": {"rev-vdW-DF2": 0.62, "r²SCAN+rVV10": 0.63, "optB88-vdW": 0.65, "RPBE": 0.66, "range": "0.04 eV, 6% of their mean size (0.03 eV without RPBE)"}, "reaction_energy_eV": {"rev-vdW-DF2": -0.23, "r²SCAN+rVV10": -0.28, "optB88-vdW": -0.21, "RPBE": -0.06, "range": "0.22 eV, 113% of their mean size (0.07 eV without RPBE)", "signs": "agree"}, "rates": {"about": "By transition-state theory, at kT/h over the highest in free energy of the top and the two sides, with no tunnelling, diffusion or count of equivalent paths. Where two fragments meet, a constant is per site, and is to be multiplied by both coverages. The adsorbate's atoms vibrate harmonically on a rigid slab, with imaginary modes and those under 50 cm⁻¹ raised to that, which understates the entropy of what is loosely bound.", "°C": [200, 300, 400], "forward": {"rev-vdW-DF2_zero_point_change_to_the_top_eV": -0.01, "rev-vdW-DF2_prefactor_over_the_top_at_300_°C_per_s": "1.5e+12", "log10_rate_constant_per_s": {"rev-vdW-DF2": [5.7, 6.8, 7.6], "r²SCAN+rVV10": [5.5, 6.7, 7.5], "optB88-vdW": [5.3, 6.5, 7.4], "RPBE": [5.2, 6.4, 7.3], "range": [0.5, 0.4, 0.3], "range_without_RPBE": [0.4, 0.3, 0.2]}}, "backward": {"rev-vdW-DF2_zero_point_change_to_the_top_eV": -0.01, "rev-vdW-DF2_prefactor_over_the_top_at_300_°C_per_s": "5.0e+12", "log10_rate_constant_per_s": {"rev-vdW-DF2": [3.7, 5.3, 6.4], "r²SCAN+rVV10": [3.1, 4.8, 6.0], "optB88-vdW": [3.6, 5.2, 6.4], "RPBE": [5.1, 6.5, 7.4], "range": [2.0, 1.7, 1.4], "range_without_RPBE": [0.6, 0.5, 0.4]}}}, "in_rev-vdW-DF2": {"apart": {"MoCl3*": "Mo to 3 Mo and 3 Si; Cl to 2 Mo (×2)", "MoCl2*": "Mo to 3 Mo and 3 Si; Cl to 2 Mo (×2)", "Cl*": "Cl to 2 Mo"}, "along_the_path": {"before": {"eV_against_the_top_on_the_structures_mesh": -0.19, "parting_Mo1–Cl4_Å": 2.64, "bonded": "Mo to 3 Mo and 3 Si; Cl to 2 Mo (×2); Cl to 1 Si"}, "top": {"eV_against_the_top_on_the_structures_mesh": 0.0, "parting_Mo1–Cl4_Å": 3.94, "bonded": "Mo to 3 Mo and 3 Si; Cl to 2 Mo (×2); Cl to 2 Si"}, "after": {"eV_against_the_top_on_the_structures_mesh": -0.25, "parting_Mo1–Cl4_Å": 4.44, "bonded": "Mo to 3 Mo and 3 Si; Cl to 2 Mo (×2); Cl to 1 Si"}}, "at_the_top": {"bonds_to_the_slab_Å": {"Mo1–Si(s)": [2.36, 2.46, 2.46], "Mo1–Mo(s)": [2.79, 2.88, 2.92], "Cl2–Mo(s)": [2.49, 2.66], "Cl3–Mo(s)": [2.5, 2.64], "Cl4–Si(s)": [2.4, 2.49]}, "own_bonds_Å": {"Mo1–Cl2": 2.6, "Mo1–Cl3": 2.6}, "bader_charge_e": -1.4, "bader_charges_e": {"Mo1": 0.36, "Cl2": -0.56, "Cl3": -0.56, "Cl4": -0.63}, "work_function_eV": {"clean": 4.92, "with_it": 4.88}, "d_band_centre_of_the_bonded_atoms_when_clean_eV": -0.34, "largest_move_of_a_slab_atom_Å": 0.28, "wavenumbers_cm-1": "67i 83 119 132 141 148 187 200 212 227 247 249", "structure_Å": "Mo1 0.00 0.00 0.61; Cl2 -2.47 0.48 1.27; Cl3 0.62 -2.45 1.25; Cl4 -0.01 3.65 2.09; Mo(s) 0.68 0.68 -2.01; Si(s) -1.06 -1.14 -1.16; Mo(s) 1.73 -1.81 -0.89; Mo(s) -1.88 1.61 -0.87; Si(s) 2.31 0.67 0.11; Si(s) 0.52 2.36 0.14; Mo(s) -3.70 -0.37 -0.93; Mo(s) -0.11 -3.73 -0.93; Si(s) -1.40 3.95 0.04"}}, "run_times": ["a search for a fragment's poses with the learned potential PET-MAD (58 atoms): 299 s on 16 vCPUs (AMD EPYC).", "a search for a step's saddles with the learned potential PET-MAD (58 atoms): 594 s on 16 vCPUs (AMD EPYC).", "rev-vdW-DF2 search for a saddle and its ends in our DFT code, with the learned potential PET-MAD choosing the steps, 2 runs (58 atoms): 654 to 692 s each on 16 vCPUs (Intel Xeon).", "rev-vdW-DF2 relaxation of a slab in our DFT code (54 atoms): 20 s on 16 vCPUs (AMD EPYC).", "rev-vdW-DF2 single point on a slab in our DFT code, with a search for lower electronic states, 3 runs (54 to 58 atoms): 14 to 625 s each on 16 vCPUs (AMD EPYC, Intel Xeon).", "r²SCAN+rVV10 single point on a slab in our DFT code, with a search for lower electronic states, 2 runs (54 to 58 atoms): 105 to 258 s each on 16 vCPUs (Intel Xeon).", "optB88-vdW single point on a slab in our DFT code, with a search for lower electronic states, 2 runs (54 to 58 atoms): 19 to 38 s each on 16 vCPUs (AMD EPYC, Intel Xeon).", "RPBE single point on a slab in our DFT code, with a search for lower electronic states, 2 runs (54 to 58 atoms): 16 to 49 s each on 16 vCPUs (AMD EPYC, Intel Xeon).", "searches for saddles and their ends with a learned potential, and not DFT (58 atoms): 8 s on one shared H100.", "rev-vdW-DF2 force constants of an adsorbate by finite differences in our DFT code (58 atoms): 423 s on 16 vCPUs (Intel Xeon)."]}